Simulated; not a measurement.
{"formula": "Fr3Li2F5", "space_group": "Fmm2", "property": "band gap", "method": {"name": "HSE06, without phonons or spin–orbit coupling, but for the values that name the coupling", "program": "dft"}, "notes": ["The change that spin–orbit coupling makes to the gap is from HSE06 made self-consistent with it.", "Coordinates of k are in the reciprocal axes of the conventional cell.", "The remaining notes are on the crystal's structure and ground state.", "Nearly all the compounds of Fr from which the hull is built are copies of like elements' compounds, so a missing competing phase is likelier than usual."], "values": {"band_gap_eV": 6.8, "gap_type": "indirect", "valence_top_at": "zone-boundary point k = (0, 0, 1)", "conduction_bottom_at": "Γ", "least_direct_gap_eV": 7.06, "least_direct_gap_at": "Γ", "band_gap_with_spin_orbit_eV": 6.52, "least_direct_gap_with_spin_orbit_eV": 6.7}, "structure": {"cell": {"a": 5.99, "b": 22.682, "c": 6.06}, "sites": [["Fr", "4a", 0, 0, 0], ["Fr", "8c", 0, 0.1373, 0.4961], ["Li", "8c", 0, 0.2214, 0.0239], ["F", "4a", 0, 0, 0.5012], ["F", "8b", 0.25, 0.25, 0.1885], ["F", "8c", 0, 0.1408, 0.9945]], "relaxed_in": "r²SCAN", "starting_structure": "a guess, made by putting other elements into another crystal's structure, with its cell estimated from like compounds, by learned potentials and a fit to DFT's volumes"}, "ground_state": {"method": "r²SCAN", "program": "dft", "energy_above_hull_meV_per_atom": 56, "band_gap_eV": 5.76, "band_gap_with_spin_orbit_eV": 5.56, "magnetic_order": "none"}, "notes_on_the_results": {"on_the_method": {"known_error": "In our tests on 19 halides to which it gave over 6 eV, HSE06 was 2 eV narrower than the measured gap on average."}}, "run_times": {"this_property": ["HSE06 single point with band energies, 2 runs (10 atoms, 25 k-points): 18 s (bands at 2 k-points) and 20 s (bands at 4 k-points) on 16 vCPUs (Intel Xeon).", "HSE06+SOC single point with band energies (10 atoms, 25 k-points, bands at 2 k-points): 13 min on 32 vCPUs (Intel Xeon).", "Together these used 7.2 vCPU-hours."]}}